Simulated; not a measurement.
{"formula": "Ca6BiO8", "space_group": "Fm-3m", "property": "magnetic ground state among collinear orders", "method": {"name": "r²SCAN", "program": "dft", "known_error": "On oxides and halides that come out as metals without a U in our tests, it told rightly whether a magnet has a net moment or is an antiferromagnet in 25 of 44, and gave moments to 32 of 38 that have no magnetic order. Its competing phases and elements may have used one too. Put on one zero, their energies agreed within 0.13 meV per atom in nine of ten, but about one magnetic run in fifty ended in another state."}, "notes": ["The moments are spins alone, and a site's is that within a sphere whose radius is about 0.4 of its atom's shortest bond.", "A label such as O2 counts that element's sites, in the structure's order.", "The values with spin–orbit coupling rest on a further run, with no atom moved and the spins started along c. All the others leave it out.", "No start had opposed spins.", "The polarisation is averaged over about 0.1 eV.", "Without a U, r²SCAN can turn an insulating oxide or halide with moments into a metal.", "r²SCAN can give a metal moments that are too large, or that the real one lacks, and can choose the wrong order."], "caution": "Some of these results are doubtful; see the notes after them.", "values": {"magnetic_order": "ferromagnetic", "kind_of_order_is_decided_in_this_method": false, "net_moment_μB_per_formula_unit": 0.39, "magnetisation_T": 0.02, "site_moments_μB": {"Bi": 0.05, "O2": 0.05}, "spin_polarisation_at_fermi_level_percent": 32, "with_spin_orbit": {"net_spin_moment_μB_per_formula_unit": 0.57}, "without_it_on_the_same_k_points": {"net_spin_moment_μB_per_formula_unit": 0.57}, "list_of_orders": [{"order": "no moments", "energy_meV_per_magnetic_atom": -0.5}, {"order": "parallel spins", "energy_meV_per_magnetic_atom": 0}]}, "structure": {"cell": {"a": 9.632}, "sites": [["Ca", "24d", 0, 0.25, 0.25], ["Bi", "4a", 0, 0, 0], ["O", "8c", 0.25, 0.25, 0.25], ["O", "24e", 0.2325, 0, 0]], "relaxed_in": "r²SCAN", "starting_structure": "a calculated one from the Alexandria database"}, "ground_state": {"method": "r²SCAN", "program": "dft", "energy_above_hull_meV_per_atom": 51}, "notes_on_the_results": {"notes": ["By their coarse meshes of k-points, the list's energies can be several meV off.", "The magnetic order is undecided, since the lowest states are too close to rank with confidence. One of them has no moments, and the values are for another.", "This is the lowest state found from two collinear starts. The list's distances and energies, per magnetic atom, are from rougher runs with fewer k-points, on the structure relaxed from parallel spins. With the full k-points, and relaxed only where that promised a gain, the best other state lies 0.8 meV per magnetic atom higher. The atoms that count as magnetic here are all of the Bi and 3/4 of the O.", "The ground state's Fermi level lies about 1.1 eV above a gap of about 1.3 eV, with 1 electron between them for every 15 atoms, and about 0.4 eV below a gap of about 2.3 eV, with 1 hole between them for every 15 atoms. It isn't a half-metal: the majority spin has a gap of 2.58 eV, but the Fermi level lies 0.12 eV below it.", "By the formula's charges, its Bi has a partly filled s shell, so in the real crystal those ions may split into two valences, and have no moments. In our tests the lowest forms of BaBiO₃, SrBiO₃ and BiO₂ had two Bi sites and no moments."]}}